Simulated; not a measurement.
{"formula": "Ta2Pd3Se8", "space_group": "Pbam", "property": "point defect", "of": {"defect": "interstitial Se"}, "method": {"name": "r²SCAN supercell at one k-point, searched from several starting structures in PBEsol, corrected for its size, and set against HSE06's band edges", "program": "VASP 6.6.1, with our DFT code for the band edges and the permittivity, and pydefect 0.10.1 for the correction"}, "notes": ["Charges from +2 to −2 were calculated, in a supercell of 78 atoms whose images lie 10.7 Å apart. There, at one mean-value k-point, away from Γ, VASP relaxed 17 defect structures with PBEsol, and then, with r²SCAN, the best at each charge that the defect held. A relaxation stops, often at its first step in the second functional, once it is predicted to gain under 4 meV more in the first or 8 meV in the second, and that gain is counted. One that runs out of steps may have up to 50 meV left. The size correction (after Kumagai and Oba) uses a static permittivity of 11.5 to 17.7 by axis."], "caution": "Some of these results are doubtful; see the notes after them.", "structure": {"cell": {"a": 11.053, "b": 15.456, "c": 3.583}, "sites": [["Pd", "2a", 0, 0, 0], ["Pd", "4g", 0.1406, 0.2782, 0], ["Ta", "4h", 0.2007, 0.8769, 0.5], ["Se", "4g", 0.0322, 0.8434, 0], ["Se", "4g", 0.2223, 0.9996, 0], ["Se", "4h", 0.0679, 0.3759, 0.5], ["Se", "4h", 0.2334, 0.7134, 0.5]], "relaxed_in": "r²SCAN", "starting_structure": "a calculated one from the Materials Project"}, "values": {"host_band_gap_eV": 1.24, "stable_charges": [2, 1, 0], "transition_levels": [{"charges": "+2/+1", "above_valence_band_eV": 0.05, "below_conduction_band_eV": 1.19}, {"charges": "+1/0", "above_valence_band_eV": 0.1, "below_conduction_band_eV": 1.13}], "formation_energy_with_fermi_level_at_valence_band_top_eV": {"+2": 1.0, "+1": 1.04, "0": 1.15, "-1": 2.81}, "formation_energy_with_fermi_level_in_mid_gap_eV": 1.15, "growth_for_these_energies": {"favours_the_defect": "most", "chemical_potentials_from_elements_at_0_K_eV": {"Se": 0.0}, "in_equilibrium_with": ["elemental Se"]}, "opposite_growth": {"chemical_potentials_from_elements_at_0_K_eV": {"Se": -0.75}, "in_equilibrium_with": ["solid TaPd₅ from Alexandria", "solid TaSe₂ from the Materials Project"], "adds_to_formation_energy_eV": 0.75}, "unpaired_electrons": {"+2": 0, "+1": 1, "0": 0}}, "ground_state": {"method": "r²SCAN", "program": "our DFT code", "energy_above_hull_meV_per_atom": 0, "magnetic_order": "none"}, "notes_on_the_results": {"notes": ["Aligned by the mean electrostatic potential, HSE06's valence-band top lies 0.27 eV below r²SCAN's, and its conduction-band bottom 0.18 eV above r²SCAN's, whose gap is 0.79 eV with the supercell's settings. These values leave out spin–orbit coupling, which narrows the ground state's gap by 0.02 eV. Unless it is said below, a deep level stays put while those edges move, so its depth changes by that edge's shift.", "No negative state was found to be stable in the gap (though the crossing (0/−1) lies only 0.42 eV inside the conduction band). At a charge of +1 the hole has a wide orbital made of the band's own states, so that hole's energy is counted from the valence-band top, and moves with it from r²SCAN to HSE06.", "At a charge of 0, it has 2 Se at 2.32 to 2.81 Å and 1 Pd at 2.41 Å, and one Se atom has moved 0.9 Å away from it. At a charge of +1, with one unpaired electron and 32% of the atoms' spin on two Se, it has 2 Se at 2.33 to 2.80 Å and 1 Pd at 2.40 Å, and one Se atom has moved 0.9 Å away from it. At a charge of +2, it has 2 Se at 2.48 Å and 1 Pd at 2.57 Å.", "This method has missed carriers that trap themselves on low-spin Co in its oxides, so it may miss one on Pd here, and a level near a band edge may in truth be deeper. That near the valence-band top, and at so high a charge, (+2/+1) may not lie in the gap at all, given the error of the correction for the cell's size.", "These numbers aren't settled, and are only for information. With the Fermi level at the valence-band top, the formation energy came out at 4.47 eV at a charge of −2.", "At a charge of −1, where it isn't stable, the last carriers may be the band's own, which only so small a cell holds near the defect. The charge +1 is stable by only 0.03 eV, which is within this method's error, so it may not be stable at all. Each charge's spin was chosen at a k-point that splits degenerate levels, and in PBEsol unless another came close there, so a higher one may be the true one. Only its likeliest places were calculated, so a lower one may have been missed. Only the nearest neighbours are listed, so longer bonds may be left out.", "The remaining notes are on the crystal's structure and ground state.", "At its size, the gap in r²SCAN is typically 20 to 40% too narrow, by our tests, and can be under half the real one."], "on_the_method": {"known_error": "This sort of defect wasn't checked systematically, but donors' levels deeper than 0.1 eV were 0.4 eV from measured ones on average, and anion vacancies' 0.6 eV; formation energies were 0.5 eV off for Schottky and Frenkel pairs, nearly all in halides, and a like calculation of neutral oxygen vacancies was 0.8 eV off."}}, "run_times": {"this_property": ["Our DFT code, r²SCAN single point (26 atoms, 20 k-points): 28 s on 4 vCPUs (AMD EPYC).", "Our DFT code, HSE06 single point with band energies (26 atoms, 24 k-points, bands at 5 k-points): 6.0 min on 32 vCPUs (AMD EPYC).", "Our DFT code, HSE06 single point (26 atoms, 24 k-points): 4.1 min on 32 vCPUs (AMD EPYC).", "Our DFT code, r²SCAN single point with band energies (26 atoms, 32 k-points, bands at 4 k-points): 44 s on 4 vCPUs (AMD EPYC).", "Our DFT code, r²SCAN DFPT Γ-point phonons, permittivity and Born charges with their ground state (26 atoms, 40 k-points, 144-point k-mesh for the density and further k-points of its own for the field's response): 18 s on one H100 GPU.", "pydefect, finite-size charge corrections, 15 runs: 2 to 3 s each on 4 vCPUs, summing to 34 s.", "Its runs, timed or not, include those on the perfect crystal, and any on an element, but not those behind its hull of competing phases."]}}